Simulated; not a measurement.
{"formula": "Ti3GeN", "space_group": "Cmcm", "property": "relaxed structure and formation energy", "method": {"name": "r²SCAN", "program": "dft", "known_error": "On compounds other than oxides and halides in our tests, it missed measured formation enthalpies by 0.06 eV per atom and volumes by 1.6% on average. Its competing phases and elements may have used one too. Put on one zero, their energies agreed within 0.13 meV per atom in nine of ten, but about one magnetic run in fifty ended in another state."}, "notes": ["A learned potential took the relaxation's first steps, and DFT finished it. No distortion of lower symmetry was looked for, except any that an order of spins or orbitals brings, so the crystal may be unstable against one.", "The hull is built from a list of measured and predicted phases of these elements, in the same method. Most of those were relaxed by a learned potential and then loosely by DFT, which in a few left the potential's cell as it was.", "In our tests the cohesive energies of 22 transition metals missed by 0.4 eV per atom on average, and a compound carries its elements' errors in proportion.", "The states at the Fermi level are averaged over about 0.1 eV.", "A label such as Ti1 counts that element's sites, in the structure's order.", "The formation energy is relative to ω-Ti (lower in r²SCAN than its usual form), diamond Ge and N₂ molecules.", "Our list of phases has no other structure of this formula, so none was compared."], "structure": {"cell": {"a": 3.17, "b": 10.455, "c": 8.065}, "sites": [["Ti", "4c", 0, 0.049, 0.25], ["Ti", "8f", 0, 0.373, 0.0479], ["Ge", "4c", 0, 0.7459, 0.25], ["N", "4a", 0, 0, 0]], "relaxed_in": "r²SCAN", "before_relaxation": {"source": "a calculated one, made by putting other elements into a structure from the Materials Project or the Crystallography Open Database and relaxing it with the learned potential PET-OMat", "space_group": "Cmcm", "cell": {"a": 3.168, "b": 10.542, "c": 8.131}, "sites": [["Ti", "4c", 0, 0.0441, 0.25], ["Ti", "8f", 0, 0.3726, 0.0453], ["Ge", "4c", 0, 0.745, 0.25], ["N", "4a", 0, 0, 0]]}}, "values": {"formation_energy_eV_per_atom": -1.262, "energy_above_hull_meV_per_atom": 0, "cohesive_energy_eV_per_atom": 5.81, "band_gap_eV": 0.0, "states_at_fermi_level_per_eV_per_atom": 0.47, "unenhanced_sommerfeld_coefficient_mJ_per_K2_per_mol_of_atoms": 1.12, "density_g_per_cm3": 5.72, "volume_Å3_per_atom": 13.36, "magnetic_order": "none", "dimensions_of_bonding": 3, "is_polar": false, "nearest_neighbours_Å": {"Ti–N": 2.08, "Ti–Ge": 2.6}, "neighbours": {"Ti1": "2 N at 2.08 Å (151° apart), 3 Ge (2 at 2.60 and 1 at 3.17 Å) and 10 Ti (4 at 2.92, 4 at 2.99 and 2 at 3.17 Å)", "Ti2": "2 N at 2.10 Å (98° apart), 3 Ge (2 at 2.63 and 1 at 2.71 Å) and 10 Ti at 2.77 to 3.26 Å", "Ge": "9 Ti (8 at 2.60 to 2.71 and 1 at 3.17 Å) and 2 Ge at 3.17 Å", "N": "6 Ti (2 at 2.08 and 4 at 2.10 Å) [NTi₆ octahedron, angles 82 to 98°]"}, "lowest_mixture_of_other_formulas": [{"formula": "Ti5Ge3", "space_group": "P6_3/mcm", "share_of_atoms": 0.533, "formation_energy_eV_per_atom": -0.75, "structure_is_from": "the Materials Project"}, {"formula": "Ti6N5", "space_group": "C2/m", "share_of_atoms": 0.367, "formation_energy_eV_per_atom": -1.854, "structure_is_from": "Alexandria"}, {"formula": "Ti2N", "space_group": "P4_2/mnm", "share_of_atoms": 0.1, "formation_energy_eV_per_atom": -1.458, "structure_is_from": "the Materials Project"}], "energy_above_that_mixture_meV_per_atom": -36}, "notes_on_the_results": {"notes": ["The relaxed crystal is itself among the listed phases, one from OQMD.", "No lower state came from starting with parallel spins."]}, "run_times": {"relaxation_and_ground_state": ["The learned potential PET-MAD, first guess at the structure, which DFT may not use (10 atoms): 13 s on 4 vCPUs (AMD EPYC).", "r²SCAN single point, 5 runs (10 atoms): from 9 s (80 k-points, spin-polarised) to 22 s (648 k-points) on 4 vCPUs (AMD EPYC), summing to 73 s.", "r²SCAN relaxation (10 atoms, 288 k-points, 5 steps): 6 s on 16 vCPUs (AMD EPYC).", "r²SCAN single point with band energies (10 atoms, 384 k-points, bands at 283 k-points): 10 s on 16 vCPUs (AMD EPYC).", "Together these used 10 vCPU-minutes."]}}